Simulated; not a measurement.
{"formula": "Co3GaAl3", "space_group": "R-3m", "property": "relaxed structure and formation energy", "method": {"name": "r²SCAN", "program": "our DFT code", "known_error": "On magnetic metals in our tests, it missed measured formation enthalpies by 0.08 eV per atom and volumes by 2% on average. Its competing phases and elements may have used any of our builds. Put on one zero, their energies agreed within 0.13 meV per atom in nine of ten, but about one magnetic run in fifty ended in another state."}, "notes": ["A learned potential took the relaxation's first steps, and DFT finished it. No distortion of lower symmetry was looked for, except any that an order of spins or orbitals brings, so the crystal may be unstable against one.", "The hull is built from a list of measured and predicted phases of these elements, in the same method. Most of those were relaxed by a learned potential and then loosely by DFT, which in a few left the potential's cell as it was.", "In our tests the cohesive energies of 22 transition metals missed by 0.4 eV per atom on average, and a compound carries its elements' errors in proportion.", "The states at the Fermi level are averaged over about 0.1 eV.", "The formation energy is relative to ferromagnetic fcc Co (lower in r²SCAN than its usual form), α-Ga and fcc Al.", "Our list of phases has no other structure of this formula, so none was compared.", "r²SCAN puts the magnetic metals Cr, Fe and Co too low in energy beside many of their compounds, so one that has been made can seem unstable, most of all where that element is among its competing phases. In our tests, the formation energies of CoSb, Co₂P, Zr₂Co, HfCo₂, FeGe, FeSi and Cr₃Si lay about 0.1 to 0.2 eV per atom above measured ones, but those of Pt's alloys with Cr or Fe (CrPt₃, FePt, FePt₃ and Fe₃Pt) lay about as far below.", "r²SCAN can give a metal moments that are too large, or that the real one lacks, and can choose the wrong order."], "caution": "Some of these results are doubtful; see the notes after them.", "structure": {"cell": {"a": 7.969, "c": 4.896}, "sites": [["Co", "9d", 0.5, 0, 0.5], ["Ga", "3a", 0, 0, 0], ["Al", "9e", 0.5, 0, 0]], "relaxed_in": "r²SCAN", "before_relaxation": {"source": "a calculated one from the Alexandria database", "space_group": "R-3m", "cell": {"a": 8.038, "c": 4.93}, "sites": [["Co", "9d", 0.5, 0, 0.5], ["Ga", "3a", 0, 0, 0], ["Al", "9e", 0.5, 0, 0]]}}, "values": {"formation_energy_eV_per_atom": -0.35, "energy_above_hull_meV_per_atom": 111, "cohesive_energy_eV_per_atom": 4.32, "band_gap_eV": 0.0, "states_at_fermi_level_per_eV_per_atom": 0.37, "unenhanced_sommerfeld_coefficient_mJ_per_K2_per_mol_of_atoms": 0.87, "density_g_per_cm3": 6.06, "volume_Å3_per_atom": 12.82, "magnetic_order": "antiferromagnetic", "kind_of_order_is_decided_in_this_method": false, "net_moment_μB_per_formula_unit": 0.0, "dimensions_of_bonding": 3, "is_polar": false, "nearest_neighbours_Å": {"Co–Al": 2.44, "Co–Ga": 2.44}, "neighbours": {"Co": "6 Al (4 at 2.44 and 2 at 2.45 Å), 2 Ga at 2.44 Å and 4 Co at 2.82 Å [distorted cuboctahedron]", "Ga": "6 Co at 2.44 Å and 6 Al at 2.82 Å", "Al": "6 Co (4 at 2.44 and 2 at 2.45 Å), 4 Al at 2.82 Å and 2 Ga at 2.82 Å"}, "lowest_mixture_of_other_formulas": [{"formula": "CoAl", "space_group": "Pm-3m", "share_of_atoms": 0.857, "formation_energy_eV_per_atom": -0.537, "structure_is_from": "the Materials Project"}, {"formula": "Ga", "share_of_atoms": 0.143}], "energy_above_that_mixture_meV_per_atom": 111}, "repeats": [{"of": "relaxation and ground state", "report": ["VASP relaxed Co₃GaAl₃ again in r²SCAN, from our DFT code's structure but with its own starting spins, with VASP's own PAW files and energies of the elements. Our DFT code's values are in brackets.", "It has space group R-3m, with a = 7.964 Å (7.969 Å), c = 4.891 Å (4.896 Å).", "Formation energy: −0.350 eV per atom (−0.350).", "Volume: 12.79 Å³ per atom (12.82).", "Gap: 0.00 eV (0.00).", "Net moment: 0.00 μB per formula unit (0.00).", "Largest site moment: 0.69 μB (0.68).", "Magnetism: undecided, since the lowest states are too close to rank with confidence. One has a net moment of 0.9 μB per formula unit, and the results here are for another, which is antiferromagnetic, with no net moment. Spins are opposed in 1/3 of the Co–Co pairs at 2.82 Å and in 2/3 at 3.99 Å. The moments within atomic spheres, whose radii are about 0.4 of each atom's shortest bond and so grow with it, are Co ±0.69 and ±0.45 μB.", "This is the lowest state found from eight collinear starts. On the structure relaxed from parallel spins, rougher runs with fewer k-points give the states these energies in meV per Co, by the share of Co–Co pairs that are opposed: parallel (0.4 μB on Co), 0; this order (1/3 at 2.82 Å, 2/3 at 3.98 Å and all at 4.88 Å), +8.2; 2/3 at 2.82 Å, 2/3 at 3.98 Å and none at 4.88 Å, +8.5; 1/3 at 2.82 Å, half at 3.98 Å and half at 4.88 Å, +27. With each relaxed and with the full k-points, this state lies 5.0 meV per Co below parallel spins. The list leaves out further states, from +36 up.", "This order strains the crystal by up to 1.3%, which is averaged out in the structure above."], "run_times": {"this_calculation": ["The learned potential PET-OMat, finite-difference Hessian to precondition DFT's relaxation, 4 runs: from 9 s (7 atoms) to 14 s (14 atoms) on 4 vCPUs, summing to 43 s."]}}], "notes_on_the_results": {"notes": ["The magnetic order is undecided, since the lowest states are too close to rank with confidence.", "In its magnetic order, a distortion strains the crystal by up to 1.2%, which is averaged out in the structure that is given."]}, "run_times": {"relaxation_and_ground_state": ["The learned potential PET-OMat, first guess at the structure, which DFT may not use (7 atoms): 8 s on 4 vCPUs (AMD EPYC).", "Our DFT code, r²SCAN single point, 13 runs: from 4 s (7 atoms, 7×7×7 k-mesh, light settings) to 2.1 min (14 atoms, 256 k-points, spin-polarised, light settings) on 4 vCPUs, summing to 6.0 min.", "Our DFT code, r²SCAN single point (14 atoms, 256 k-points, spin-polarised, light settings): 12 s on 16 vCPUs (AMD EPYC).", "Our DFT code, r²SCAN relaxation, 2 runs (spin-polarised, 5 steps): 34 s (7 atoms, 8×8×8 k-mesh) and 51 s (14 atoms, 256 k-points) on 4 vCPUs.", "Our DFT code, r²SCAN single point with band energies (14 atoms, 500 k-points, bands at 348 k-points, spin-polarised): 31 s on 16 vCPUs (AMD EPYC).", "Together these used 42 vCPU-minutes."]}}